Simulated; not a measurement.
{"step": "AlH2(Cp)* → AlH(Cp)* + H*", "abbreviations": {"Cp": "cyclopentadienyl, C5H5"}, "face": "Al₃Ti(110)", "about": "Part of a network of reactions for the thermal atomic layer deposition of Al3Ti on itself. The slab was cut from the crystal at rev-vdW-DF2's lattice (a = 3.833, c = 8.610 Å), and is 8.1 Å thick, with its lowest 57% of atoms held and Al outermost. In rev-vdW-DF2 it had the lowest surface energy of 23 endings of 9 low-index faces that aren't polar, each in its smallest cell, at chemical potentials midway between those of the film's equilibria with its two neighbouring solids. In rev-vdW-DF2's tests of this slab with Cl, CO and an adatom, a finer k-mesh than the energies' moved an energy of adsorption by up to 0.03 eV (1.9%), a wider cell (where the site was the same) by 0.007 eV (0.5%), and more held layers by 0.07 eV (4.5%), where the percentages are of those energies' mean size.", "method": "Plane-wave PAW DFT in our DFT code. rev-vdW-DF2 made the structures and vibrations, from starts that learned potentials proposed, and r²SCAN+rVV10, optB88-vdW and RPBE are single points on those structures. optB88-vdW is close kin to rev-vdW-DF2, so their agreement shows little, and RPBE has no dispersion, so it binds large fragments too weakly. A star marks what is adsorbed. Each fragment is alone in its cell on a clean face, where a film that grows is crowded and rough. Energies are electronic, with no zero-point energy unless they say so. The slab is Al66Ti18, with its lowest 48 atoms held, in a cell of 1.40 nm² by 25 Å, with a dipole correction. Its k-mesh is 2×2 shifted for structures and 3×3 shifted for energies, which are extrapolated from a Gaussian smearing of 0.2 eV. Each energy had a search for lower electronic states. rev-vdW-DF2's also tested for a magnet, and the other methods have spin only where it found one. Wavenumbers are with the slab held still, so by the reduced mass the stretch of a bond to one of its atoms is too low, by up to about half where that atom is much the lighter. Reactants and products are each at their lowest found, and apart, from runs that aren't among those timed here. Free molecules and solids were relaxed in rev-vdW-DF2 too, in cells and meshes of their own, and each method has one cutoff for them and the slab. Atoms count as bonded within 1.22 times the sum of their covalent radii plus 0.1 Å, and hollows of different stacking aren't told apart.", "search": "The learned potential PET-MAD began 18 scans and 40 guesses with the bonds half made, and refined the lowest, which it also tried at 24 other places. Another learned potential climbed from 32 copies of the lowest tops. DFT tried 2 of the lowest paths, and a lower one may exist. Moves between sites and conformers are taken to be faster than the step. One calculator jumped between all these structures, which is the likely cause of any warning on its trajectory's energy.", "known_errors": ["Against 15 barriers of small molecules on Ru, Rh, Ir and NiAl, derived from measurements (three are those of functionals that match molecular beams, one of them RPBE), the mean absolute error was 0.41 eV (46% of the mean size) in rev-vdW-DF2, 0.50 (55%) in r²SCAN+rVV10, 0.35 (39%) in optB88-vdW and 0.16 (18%) in RPBE. On average rev-vdW-DF2 put the 7 from the gas 0.56 eV (77%) too low, the 5 splittings on the surface 0.29 eV (31%) too low and the 3 recombinations 0.28 eV (22%) too high. In rev-vdW-DF2, 29 differences between them of over 0.2 eV (0.87 on average) were 58% off, and 86% had the right sign. So rev-vdW-DF2 missed our pass mark (0.2 eV and 25%, with differences under 50% off and 85% right in sign). RPBE met it. Trends between faces are barely tested. No measured case had a halogen, a precursor or a large ligand, or was on Mo or a silicide.", "In all 26 whole reactions that were checked against tabulated enthalpies (of metal halides, carbonyls and RuO₄), all four methods put the way from the gaseous precursor to the film too far uphill, by a mean 1.6 to 1.9 eV a molecule (47% to 57% of the mean size). Their spread doesn't show this error, and how it's shared among the steps is unknown.", "A random 162 steps were searched again on PET-MAD alone, about three times as hard and from another seed. In rev-vdW-DF2 its top was over 0.1 eV lower (about 14% of a typical barrier) in 24, and that much higher in 11. Only 10 of the lower ones were converged saddles that lead to the products, and those were at most 0.5 eV lower.", "As a test of the program alone, VASP made r²SCAN+rVV10 single points on the same structures for 1099 steps of smaller fragments without spin. Its barriers differed from our DFT code's by a mean 0.004 eV (0.6% of their mean size), and by at most 0.03."], "outcome": "The top is a saddle that was converged on DFT's forces, with a negative curvature along its mode. DFT relaxations from its two sides gave the structures before and after it. Those could stop at 0.05 eV/Å, so either may be a shelf and no true minimum.", "top_above_the_reactants_eV": {"rev-vdW-DF2": 0.49, "r²SCAN+rVV10": 0.53, "optB88-vdW": 0.51, "RPBE": 0.47, "range": "0.06 eV, 12% of their mean size (0.04 eV without RPBE)"}, "top_above_the_free_molecule_eV": {"rev-vdW-DF2": -1.76, "r²SCAN+rVV10": -1.92, "optB88-vdW": -1.68, "RPBE": -0.86, "range": "1.06 eV, 68% of their mean size (0.24 eV without RPBE)", "signs": "agree"}, "reaction_energy_eV": {"rev-vdW-DF2": 0.13, "r²SCAN+rVV10": 0.14, "optB88-vdW": 0.17, "RPBE": 0.17, "range": "0.04 eV, 26% of their mean size (0.04 eV without RPBE)", "signs": "agree"}, "rates": {"about": "By transition-state theory, at kT/h over the highest in free energy of the top and the two sides, with no tunnelling, diffusion or count of equivalent paths. Where two fragments meet, a constant is per site, and is to be multiplied by both coverages. The adsorbate's atoms vibrate harmonically on a rigid slab, with imaginary modes and those under 50 cm⁻¹ raised to that, which understates the entropy of what is loosely bound.", "°C": [200, 300, 400], "forward": {"rev-vdW-DF2_zero_point_change_to_the_top_eV": -0.08, "rev-vdW-DF2_prefactor_over_the_top_at_300_°C_per_s": "2.5e+13", "log10_rate_constant_per_s": {"rev-vdW-DF2": [8.9, 9.7, 10.4], "r²SCAN+rVV10": [8.5, 9.4, 10.1], "optB88-vdW": [8.7, 9.6, 10.2], "RPBE": [9.1, 10.0, 10.5], "range": [0.6, 0.6, 0.4], "range_without_RPBE": [0.4, 0.3, 0.3]}}, "backward": {"rev-vdW-DF2_zero_point_change_to_the_top_eV": -0.05, "rev-vdW-DF2_prefactor_over_the_top_at_300_°C_per_s": "1.2e+13", "log10_rate_constant_per_s": {"rev-vdW-DF2": [9.7, 10.4, 10.8], "r²SCAN+rVV10": [9.4, 10.1, 10.6], "optB88-vdW": [10.0, 10.6, 11.0], "RPBE": [10.3, 10.9, 11.3], "range": [0.9, 0.8, 0.7], "range_without_RPBE": [0.6, 0.5, 0.4]}}, "from_the_gas": {"about": "Of an ideal gas that is trapped at every collision, and then either leaves or takes this step, on 15 sites a nm².", "collisions_per_site_and_s_at_10_Pa": [8300.0, 7600.0, 7000.0], "log10_chance_per_collision": {"rev-vdW-DF2": [0.0, 0.0, 0.0], "r²SCAN+rVV10": [0.0, 0.0, 0.0], "optB88-vdW": [0.0, 0.0, 0.0], "RPBE": [0.0, 0.0, 0.0], "range": [0.0, 0.0, 0.0], "range_without_RPBE": [0.0, 0.0, 0.0]}}}, "in_rev-vdW-DF2": {"apart": {"AlH2(Cp)*": "Al to 4 Al and 1 Ti; H to 1 Al (×2)", "AlH(Cp)*": "Al to 4 Al and 1 Ti; H to 1 Al", "H*": "H to 2 Al and 1 Ti"}, "along_the_path": {"before": {"eV_against_the_top_on_the_structures_mesh": -0.5, "parting_Al1–H13_Å": 1.8, "bonded": "Al to 4 Al and 1 Ti; H to 1 Al (×2)"}, "top": {"eV_against_the_top_on_the_structures_mesh": 0.0, "parting_Al1–H13_Å": 3.08, "bonded": "Al to 4 Al and 1 Ti; H to 1 Al (×2)"}, "after": {"eV_against_the_top_on_the_structures_mesh": -0.08, "parting_Al1–H13_Å": 3.51, "bonded": "Al to 4 Al and 1 Ti; H to 1 Al; H to 2 Al"}}, "at_the_top": {"bonds_to_the_slab_Å": {"Al1–Ti(s)": [2.57], "Al1–Al(s)": [2.62, 2.81, 2.88, 3.1], "H12–Al(s)": [1.78], "H13–Al(s)": [1.68]}, "own_bonds_Å": {"Al1–C4": 2.49, "C2–C4": 1.4, "Al1–C6": 2.12, "C4–C6": 1.45, "C6–C8": 1.44, "C2–C10": 1.43, "C8–C10": 1.4, "Al1–H12": 1.8}, "bader_charge_e": -1.45, "bader_charges_e": {"Al1": 0.83, "C2": -0.12, "C4": -0.15, "C6": -0.45, "C8": -0.09, "C10": -0.17}, "work_function_eV": {"clean": 4.3, "with_it": 3.99}, "d_band_centre_of_the_bonded_atoms_when_clean_eV": 1.23, "largest_move_of_a_slab_atom_Å": 0.19, "wavenumbers_cm-1": "472i 44 55 73 126 138 176 202 244 400 421 503 584 602 732 753 768 818 821 850 874 978 994 1046 1050 1061 1101 1226 1237 1322 1357 1399 1437 1454 3091 3104 3116 3126 3131", "structure_Å": "Al1 0.00 0.00 1.23; C2 -0.33 -2.79 2.71; H3 -1.00 -3.64 2.59; C4 -0.70 -1.50 3.09; H5 -1.71 -1.16 3.32; C6 0.50 -0.69 3.17; H7 0.58 0.26 3.71; C8 1.61 -1.56 2.87; H9 2.65 -1.26 2.88; C10 1.10 -2.83 2.58; H11 1.69 -3.73 2.38; H12 -1.05 1.36 1.76; H13 2.53 1.74 1.46; Ti(s) 0.29 -0.21 -1.31; Al(s) 1.63 1.96 0.05; Al(s) -1.10 -2.35 -0.02; Al(s) -1.16 2.07 0.13; Al(s) 1.66 -2.31 0.01"}}, "notes": ["No barrier was sought between the gas and its adsorbed state."], "run_times": ["a search for a fragment's poses with the learned potential PET-MAD (97 atoms): 757 s on 16 vCPUs (AMD EPYC).", "a search for a step's saddles with the learned potential PET-MAD (97 atoms): 675 s on 16 vCPUs (AMD EPYC).", "rev-vdW-DF2 search for a saddle and its ends in our DFT code, with the learned potential PET-MAD choosing the steps, 2 runs (97 atoms): 703 to 956 s each on 16 vCPUs (Intel Xeon).", "rev-vdW-DF2 relaxation of a slab in our DFT code (84 atoms): 22 s on 16 vCPUs (AMD EPYC).", "rev-vdW-DF2 single point on a slab in our DFT code, with a search for lower electronic states, 3 runs (84 to 97 atoms): 16 to 323 s each on 16 vCPUs (AMD EPYC, Intel Xeon).", "r²SCAN+rVV10 single point on a slab in our DFT code, with a search for lower electronic states, 2 runs (84 to 97 atoms): 87 to 300 s each on 16 vCPUs (AMD EPYC, Intel Xeon).", "optB88-vdW single point on a slab in our DFT code, with a search for lower electronic states, 2 runs (84 to 97 atoms): 23 to 62 s each on 16 vCPUs (AMD EPYC, Intel Xeon).", "RPBE single point on a slab in our DFT code, with a search for lower electronic states, 2 runs (84 to 97 atoms): 21 to 37 s each on 16 vCPUs (AMD EPYC).", "searches for saddles and their ends with a learned potential, and not DFT (97 atoms): 7 s on one shared H100.", "rev-vdW-DF2 force constants of an adsorbate by finite differences in our DFT code, 3 runs (97 atoms): 324 to 576 s each on 16 vCPUs (AMD EPYC)."]}